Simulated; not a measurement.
{"material": "amorphous Si₇₅Zr₂₅ oxynitride with 40% N", "nominal_atomic_percent": {"N": 25.0, "O": 37.5, "Si": 28.13, "Zr": 9.38}, "how_its_cells_were_made": "The learned potential PET-MAD-S 1.6 cooled 6 melts of about 96 atoms (starting temperature 4000 to 4300 K) at 88 to 96 K/ps, with its pressure corrected to DFT's, to 45% of their starting temperature, and then to 300 K in a few ps. VASP, in r²SCAN+rVV10 without spin, then relaxed each glass's atoms and volume at 0 K. Springs kept the hot anions from pairing. So fast a quench leaves more disorder than a real glass has, and the composition may really crystallise or unmix.", "cell": "Number 3 of 6. One cell's values scatter about the glass's.", "atoms_in_the_cell": {"N": 24, "O": 36, "Si": 27, "Zr": 9}, "structure": {"method": "A learned potential's quench, last relaxed in r²SCAN+rVV10 by our DFT code.", "cubic_cell_side_angstrom": 10.582, "positions_angstrom": {"N": [[1.46, 7.25, 4.37], [7.46, 2.71, 5.36], [8.59, 2.22, 8.67], [8.93, 6.55, 1.72], [3.96, 4.48, 2.69], [10.01, 5.83, 7.69], [7.2, 4.82, 7.86], [0.78, 2.55, 9.31], [7.83, 4.52, 0.13], [10.45, 2.99, 4.13], [3.19, 9.81, 2.64], [2.02, 7.36, 1.49], [8.86, 5.0, 5.54], [3.85, 1.88, 0.06], [5.14, 8.46, 9.27], [3.87, 9.96, 7.83], [7.31, 8.4, 0.2], [8.6, 0.25, 0.3], [3.12, 9.76, 0.07], [3.38, 5.2, 9.94], [9.99, 2.97, 1.24], [5.89, 0.32, 9.87], [2.65, 4.57, 7.59], [8.33, 4.22, 2.95]], "O": [[1.55, 6.89, 8.79], [5.86, 8.43, 6.67], [0.34, 0.49, 2.18], [5.71, 9.93, 3.76], [9.71, 7.45, 9.81], [10.13, 10.53, 5.08], [6.52, 2.19, 1.11], [10.41, 2.83, 6.76], [6.3, 5.82, 2.01], [3.43, 5.77, 5.38], [1.96, 3.44, 0.77], [7.74, 9.57, 8.33], [5.91, 6.09, 9.9], [9.9, 8.81, 1.41], [4.09, 0.46, 5.22], [5.75, 1.18, 6.78], [6.18, 5.01, 4.43], [5.13, 2.35, 3.75], [3.77, 7.02, 7.58], [0.35, 5.13, 10.28], [1.69, 0.58, 5.82], [10.48, 0.46, 7.78], [7.81, 9.71, 5.65], [8.56, 10.32, 3.09], [3.63, 8.58, 5.12], [3.45, 1.99, 7.61], [0.94, 4.94, 5.59], [4.65, 7.74, 1.11], [8.19, 7.35, 6.76], [0.53, 5.08, 2.55], [0.51, 8.74, 6.74], [2.63, 1.96, 2.97], [4.38, 6.92, 3.46], [9.51, 8.05, 4.32], [5.88, 3.19, 9.35], [2.92, 3.26, 5.04]], "Si": [[6.71, 4.77, 9.51], [3.15, 7.12, 4.54], [10.21, 2.03, 8.17], [4.1, 0.74, 6.88], [0.49, 10.32, 6.49], [7.4, 8.77, 6.97], [5.78, 7.58, 10.52], [2.9, 5.98, 8.5], [7.39, 9.95, 9.95], [10.23, 3.9, 5.59], [4.6, 8.38, 7.69], [8.44, 5.71, 7.13], [7.82, 5.29, 1.66], [5.5, 1.88, 10.5], [3.7, 3.08, 3.58], [8.85, 7.74, 0.58], [0.07, 6.31, 9.14], [9.47, 10.37, 1.67], [5.23, 5.54, 3.19], [0.49, 3.54, 0.07], [3.24, 8.58, 1.36], [8.95, 9.55, 4.47], [7.62, 4.2, 4.52], [2.54, 4.57, 5.95], [4.4, 9.97, 9.52], [10.0, 3.85, 2.7], [4.13, 9.75, 4.08]], "Zr": [[8.31, 2.43, 0.19], [7.08, 2.73, 7.4], [2.88, 3.18, 9.16], [0.32, 7.14, 2.6], [2.54, 0.81, 1.16], [6.18, 1.07, 4.72], [0.05, 7.04, 5.86], [2.66, 5.35, 1.2], [1.0, 1.32, 4.07]]}}, "density": {"method": "The volume that VASP's r²SCAN+rVV10 gave after the learned potential's quench.", "known_error": "It was 4% from the measured density (root mean square) in 45 oxide glasses and dense films.", "g_per_cm3": 3.49}, "thermal_conductivity": {"method": "Calculated by the harmonic theory of Allen and Feldman, in r²SCAN+rVV10 without spin, by our plane-wave PAW DFT code. That relaxed the cell's atoms again at its volume, to 0.003 eV/Å, and found its force constants by perturbation theory, at 500 eV and Γ. They were interpolated to 4×4×4 wavevectors, with the long-ranged forces of the Born charges. A mode's diffusivity sums its couplings to the others by the heat flux, and we gave that sum's delta function a Gaussian's standard deviation of 1.6 meV, which is four spacings of the lower half of the modes. The modes have Bose–Einstein statistics, and the structure is frozen at every temperature. Anharmonicity, the long free paths of sound waves, any electrons' heat and a film's interfaces are left out.", "known_error": "It usually reads low, and it failed its check on films. For about 55 bulk oxide glasses at room temperature, it gave a median 0.8 of the measured value, and 0.65 to 1.1 for eight in ten. About a quarter of those were measured as diffusivities, which we multiplied by our own heat capacities. For 19 oxide and nitride films the median was 0.8 too, but that range was 0.5 to 1.6, and it predicted the changes between one laboratory's films no better than assuming none. In–Zn and In–Ga–Zn oxides read 0.45 to 0.75, and no oxide of Hf or Zr could be checked. Other temperatures are nearly unchecked, and the cold values can be much lower still, as Si₃N₄'s was at 100 K.", "at_300_k_w_per_m_k": 0.913, "along_x_y_and_z_at_300_k_w_per_m_k": [0.861, 0.893, 0.986], "by_temperature_w_per_m_k": {"100 K": 0.417, "150 K": 0.601, "200 K": 0.735, "250 K": 0.836, "300 K": 0.913, "400 K": 1.02, "500 K": 1.08, "600 K": 1.13}}, "dielectric_response": {"method": "Perturbation theory in r²SCAN+rVV10 by our DFT code, on a shifted 2×2×2 mesh, with the ions' part from the harmonic modes at Γ. One soft mode can dominate that part in a cell.", "known_error": "These weren't themselves checked against measurements. In 356 oxide cells both constants were a median 2% above those of a method in VASP, whose static constant erred by about 25% against measured oxides. That one was 1.6 to 1.8 times too high for five of nine films with much La or Zr, and only 0.4 to 0.6 of the four highest measured constants, those of Nb₂O₅, SrTa₂O₆, LaLuO₃ and a bismuth borate.", "electronic_dielectric_constant": 3.7, "static_dielectric_constant": 9.13, "mean_born_charges_e": {"N": -2.49, "O": -2.02, "Si": 3.44, "Zr": 4.44}}, "run_times": ["r²SCAN+rVV10 relaxation, perturbation theory with a field and Allen–Feldman sums in our DFT code (96 atoms): 425 s on 16 vCPUs (AMD EPYC)."]}